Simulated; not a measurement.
{"formula": "La3NpO8", "space_group": "Cmcm", "property": "relaxed structure and formation energy", "method": {"name": "r²SCAN", "program": "dft", "known_error": "On compounds of Pa to Cm in our tests, with or without rVV10, it missed over 50 measured formation enthalpies by 0.07 to 0.08 eV per atom and 147 volumes by 2.2% on average."}, "notes": ["A learned potential took the relaxation's first steps, and DFT finished it. No distortion of lower symmetry was looked for, except any that an order of spins or orbitals brings, so the crystal may be unstable against one.", "The values with spin–orbit coupling rest on a further run, with no atom moved. All the others leave it out. With Pa to Cm we haven't tested the coupling's effect on the formation energy against measurement, and it can differ much between functionals and between programs.", "The hull is built from a list of measured and predicted phases of these elements, in the same method. Most of those were relaxed by a learned potential and then loosely by DFT, which in a few left the potential's cell as it was.", "In our tests the cohesive energies of Th to Cm missed by up to 1 eV per atom.", "A label such as La1 counts that element's sites, in the structure's order.", "The formation energy is relative to double hcp La, α-Np and O₂ molecules.", "Our list of phases has no other structure of this formula, so none was compared.", "Neptunium has no stable isotope, so this crystal is radioactive.", "Where empty 5f levels set the gap, that in r²SCAN can be far narrower than a hybrid functional's, and we haven't tested it against measurement.", "With spin–orbit coupling a gap in r²SCAN is usually too narrow, so it needn't be nearer the real one than the gap without."], "values": {"formation_energy_eV_per_atom": -3.416, "energy_above_hull_meV_per_atom": 29, "cohesive_energy_eV_per_atom": 6.66, "band_gap_eV": 1.13, "gap_is_direct": true, "least_direct_gap_eV": 1.13, "density_g_per_cm3": 7.23, "volume_Å3_per_atom": 14.96, "magnetic_order": "none", "formation_energy_with_spin_orbit_eV_per_atom": -3.452, "band_gap_with_spin_orbit_eV": 0.96, "least_direct_gap_with_spin_orbit_eV": 0.96, "dimensions_of_bonding": 3, "is_polar": false, "nearest_neighbours_Å": {"Np–O": 1.98, "La–O": 2.36}, "neighbours": {"La1": "8 O (4 at 2.52, 2 at 2.66 and 2 at 2.85 Å) [3 more O at 3.24 to 3.31 Å]", "La2": "7 O at 2.36 to 2.58 Å [2 more O at 3.41 Å]", "Np": "6 O at 1.98 to 2.04 Å [NpO₆ octahedron, angles 86 to 94°]", "O1, O2 and O5": "1 Np at 1.98 to 2.04 Å and 2 La at 2.51 to 2.66 Å", "O3": "4 La (2 at 2.36 and 2 at 2.52 Å)", "O4": "1 Np at 1.99 Å and 3 La (2 at 2.54 and 1 at 2.85 Å)"}, "shortest_distances_of_other_pairs_Å": {"La–Np": 3.61, "La–La": 3.63}, "lowest_mixture_of_other_formulas": [{"formula": "La2NpO6", "space_group": "Cc", "share_of_atoms": 0.562, "formation_energy_eV_per_atom": -3.532, "structure_is_by_analogy": true}, {"formula": "La6NpO12", "space_group": "R-3", "share_of_atoms": 0.396, "formation_energy_eV_per_atom": -3.68, "structure_is_by_analogy": true}, {"formula": "O2", "space_group": "C2/m", "share_of_atoms": 0.042, "formation_energy_eV_per_atom": -0.028, "structure_is_from": "the Materials Project"}], "energy_above_that_mixture_meV_per_atom": 29}, "structure": {"cell": {"a": 8.875, "b": 12.499, "c": 6.471}, "sites": [["La", "4c", 0, 0.1024, 0.25], ["La", "8g", 0.2182, 0.3922, 0.25], ["Np", "4c", 0, 0.6842, 0.25], ["O", "4c", 0, 0.5245, 0.25], ["O", "4c", 0, 0.8428, 0.25], ["O", "8e", 0.1622, 0, 0], ["O", "8f", 0, 0.3076, 0.0564], ["O", "8g", 0.2295, 0.6947, 0.25]], "relaxed_in": "r²SCAN", "before_relaxation": {"source": "a guess, made by putting other elements into another crystal's structure, and relaxing or resizing it with learned potentials", "space_group": "Cmcm", "cell": {"a": 8.822, "b": 12.515, "c": 6.491}, "sites": [["La", "4c", 0, 0.1014, 0.25], ["La", "8g", 0.2183, 0.3918, 0.25], ["Np", "4c", 0, 0.6834, 0.25], ["O", "4c", 0, 0.5241, 0.25], ["O", "4c", 0, 0.842, 0.25], ["O", "8e", 0.1627, 0, 0], ["O", "8f", 0, 0.3084, 0.0559], ["O", "8g", 0.2306, 0.6945, 0.25]]}}, "notes_on_the_results": {"notes": ["Through its 8 O, La1 shares faces with 2 La, edges with 4 La, and corners with 4 La and 4 Np. Through its 7 O, La2 shares faces with 2 La, edges with 1 La and 1 Np, and corners with 5 La and 3 Np. Through its 6 O, Np shares edges with 2 La, and corners with 10 La.", "The relaxed crystal is itself among the listed phases, one built by analogy with a form of La₃ReO₈.", "No moments survive from a start with parallel spins.", "The band gap is direct, at a point near k = (0, 0.5, 0). The conduction bands are as low at the zone-boundary point k = (0.5, 0.5, 0), to within 0.01 eV. Here k is in the reciprocal axes of the conventional cell."]}, "run_times": {"relaxation_and_ground_state": ["The learned potential PET-OMat, first guess at the structure, which DFT may not use (24 atoms): 11 s on 4 vCPUs (AMD EPYC).", "r²SCAN single point, 2 runs (24 atoms): 29 s (3×3×3 k-mesh) and 2.4 min (36 k-points, spin-polarised) on 4 vCPUs (Intel Xeon).", "r²SCAN single point, 2 runs (24 atoms): 37 s (120 k-points) and 52 s (36 k-points, spin-polarised) on 16 vCPUs.", "r²SCAN relaxation (24 atoms, 36 k-points, 8 steps): 75 s on 16 vCPUs (Intel Xeon).", "r²SCAN single point with band energies, 2 runs (24 atoms, 36 k-points): 13 s (bands at 27 k-points) and 17 s (bands at 52 k-points) on 16 vCPUs (AMD EPYC).", "r²SCAN+SOC single point with band energies, 2 runs (24 atoms, 3×3×3 k-mesh): 54 s (bands at 10 k-points) and 9.5 min (with a search for the band edges over many further k-points) on 16 vCPUs (AMD EPYC).", "Together these used 3.8 vCPU-hours."]}}